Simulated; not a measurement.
{"formula": "TiRh3", "space_group": "Pm-3m", "property": "the elastic constants, and the bulk, shear and Young's moduli, in HSE06+D3", "method": {"name": "small strains in HSE06, starting from the crystal as relaxed in HSE06+D3", "program": "dft", "run_in": "HSE06+D3", "as_run": ["The DFT code strained the relaxed crystal in HSE06+D3. Its stresses are corrected for a coarse k-mesh by runs of r²SCAN+rVV10. r²SCAN has next to no gap there, so that correction is rough."], "in_general": "The crystal is relaxed in HSE06, with D3 dispersion if its ground state is in HSE06+D3 or has layers, chains or molecules, and strained slightly along each independent direction, in its magnetic order. Each cell's atoms are relaxed on a coarse k-mesh, and r²SCAN's change of stress on a fine one corrects for that, except in magnetic, correlated or nearly gapless insulators. The moduli are Hill's means at 0 K. The DFT code relaxes the crystal and each strained cell's atoms, and gives the stresses. Our own scripts combine them and fit the constants.", "caveats": ["Those differ slightly, which adds to the error of any difference between the runs, and can by itself fail a check."]}, "caution": "Some of these results are doubtful; see the notes after them.", "values": {"bulk_modulus_in_HSE06+D3_in_GPa": 295, "shear_modulus_in_HSE06+D3_in_GPa": 175, "Young's_modulus_in_HSE06+D3_in_GPa": 439}, "structure": {"cell": {"a": 3.752}, "sites": [["Ti", "1a", 0, 0, 0], ["Rh", "3c", 0, 0.5, 0.5]], "relaxed_in": "HSE06+D3", "starting_structure": "a measured one from the Crystallography Open Database"}, "notes_on_the_results": {"notes": ["The DFT code strained the relaxed crystal in HSE06+D3. Its stresses are corrected for a coarse k-mesh by runs of r²SCAN+rVV10. r²SCAN has next to no gap there, so that correction is rough.", "Elastic constants in GPa (atoms relaxed under strains of about 2%): C₁₁ = 459, C₁₂ = 213, C₄₄ = 223.", "A polycrystal, by Hill's mean: bulk modulus 295 GPa, shear modulus 175 GPa, Young's modulus 439 GPa, Poisson's ratio 0.25.", "With 686 k-points on the coarse mesh in place of 500, the bulk and shear moduli are 295 and 174 GPa, and single strains' stiffnesses move by up to 1%.", "Held at the hybrid's lattice and not its own, and with its atoms relaxed, r²SCAN+rVV10 gives a bulk modulus of 321 GPa and a shear modulus of 165 GPa."], "on_the_method": {"caveats": ["With 686 k-points on the coarse mesh in place of 500, the bulk and shear moduli are 295 and 174 GPa, and single strains' stiffnesses move by up to 1%."]}}, "run_times": {"this_calculation": ["r²SCAN+rVV10 relaxation in a fixed cell for the elastic constants, 3 runs (4 atoms, 20×20×20 k-mesh, 1 step): 4 to 19 s each on 16 vCPUs (AMD EPYC), summing to 36 s.", "HSE06+D3 relaxation in a fixed cell for the elastic constants, 2 runs (4 atoms, 500 k-points, 1 step): 28 to 56 s each on 16 vCPUs.", "r²SCAN+rVV10 single point for the elastic constants, 4 runs (4 atoms): from 6 s (500 k-points) to 8 s (686 k-points) on 4 vCPUs (Intel Xeon), summing to 28 s.", "r²SCAN+rVV10 single point for the elastic constants, 2 runs (4 atoms, 20×20×20 k-mesh): 9 to 21 s each on 16 vCPUs.", "HSE06+D3 single point for the elastic constants, 2 runs (4 atoms, 686 k-points): 39 to 41 s each on 16 vCPUs (AMD EPYC).", "Together these used 63 vCPU-minutes."]}}